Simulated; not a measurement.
{"material": "amorphous Sb₅₀Se₅₀", "family": "infrared chalcogenide glasses", "design": {"base": "Sb", "second": "Se", "second_percent": 50, "third": null, "third_percent": 0, "fourth": null, "fourth_percent": 0}, "nominal_atomic_percent": {"Sb": 50.0, "Se": 50.0}, "method": "One cell of this glass, which learned potentials quenched from the melt and DFT then relaxed. One cell's values scatter about the glass's. The melts were cooled under a load, which was chosen to bring six trial glasses near their measured densities. So fast a quench leaves more disorder than a real glass has, and the composition may really crystallise or unmix. VASP then calculated the cells in r²SCAN+rVV10 at one k-point, without spin. A learned potential proposes how the ions follow a strain or a field, and directions in which it slides are pinned. That can leave one cell's modulus a fifth too high. The moduli are Voigt's averages, an upper bound. Neighbours are counted within 0.4 Å of the sum of their covalent radii but not across four-membered rings, and their means are over the atoms. The mean bond length averages each kind of bond's median. The formation energy is from the elements' crystals and molecules, with no correction. The electrons' responses are plain r²SCAN's. The spectrum is of independent electrons on a finer mesh, with the empty bands raised by HSE06's shift. Tauc's line is fitted where α is 100,000 to 400,000 per cm. The index is at 1550 nm, from that spectrum alone. The index leaves out the defects' absorption, below the Tauc gap or under 0.25 eV in r²SCAN. A nearly gapless cell's index can be a fifth from the others'.", "check_against_measurements": {"summary": "Against measurements on chalcogenide films and glasses, this method's mean error, and its root-mean-square error in a change, were: density 3% low and 4% (32 cases, and 1 with no value); Young's modulus 14% low and 20% (32 cases); index 7% high and 11% (18 cases); dielectric constant κ 4% high and 24% (8 cases, and 2 with no value); Tauc gap 22% low and 29% (27 cases). Over amorphous materials of all sorts, they were 1% high and 2% for 50 bond lengths, and 1% high and 13% for 53 coordination numbers. Between like materials the Tauc gap did no better than predicting no change. There were too few cases to judge dielectric constant κ. No formation energy or thermal conductivity was compared.", "properties": {"density": {"bar": "met", "least_change_taken_as_resolved": "10%"}, "Young's modulus": {"bar": "missed, with an error in a change of 20%, against a bar of 13% and 44% for predicting no change", "least_change_taken_as_resolved": "22%"}, "refractive index": {"bar": "missed, with an error in a change of 11%, against a bar of 3.5% and 22% for predicting no change", "least_change_taken_as_resolved": "13%"}, "mean bond length": {"bar": "missed, with an error in a change of 2.7% among films, against a bar of 2% and 22% for predicting no change", "least_change_taken_as_resolved": "4%"}, "mean coordination number": {"bar": "missed, with an error in a change of 13% (15% among films), against a bar of 10% and 69% for predicting no change", "least_change_taken_as_resolved": "17%"}}, "failed": {"Tauc gap, between like materials": "an error in a change of 29%, against a bar of 9% and 24% for predicting no change"}}, "atoms_in_the_cell": {"Sb": 50, "Se": 50}, "density_g_per_cm3": 5.366, "youngs_modulus_gpa": 19.188, "mean_coordination": 2.66, "mean_bond_length_angstrom": 2.692, "formation_energy_ev_per_atom": -0.121, "static_dielectric_constant": 27.444, "refractive_index": 3.927, "tauc_gap_ev": 0.943, "bulk_modulus_gpa": 18.033, "shear_modulus_gpa": 7.254, "electronic_dielectric_constant": 13.843, "hse06_gap_between_levels_at_gamma_ev": 0.965, "failures": [], "structure_from_the_learned_potential": {"cubic_cell_side_angstrom": 14.409, "positions_angstrom": {"Sb": [[14.02, 0.266, 14.231], [13.689, 10.345, 12.726], [1.206, 6.686, 5.226], [9.77, 2.435, 3.087], [4.118, 2.033, 10.8], [12.961, 3.572, 6.587], [5.338, 5.308, 4.825], [4.433, 9.125, 10.154], [2.722, 9.531, 7.825], [10.798, 10.736, 9.969], [13.377, 6.529, 1.429], [7.066, 2.052, 6.469], [6.481, 7.681, 8.743], [0.264, 11.922, 0.611], [8.771, 12.036, 13.893], [8.29, 11.292, 3.406], [1.466, 13.796, 11.291], [5.327, 4.477, 9.756], [6.917, 4.72, 12.189], [4.785, 13.267, 7.466], [3.109, 0.344, 4.753], [9.511, 5.322, 3.579], [4.972, 6.483, 13.511], [10.896, 8.405, 11.646], [5.267, 0.105, 1.308], [10.28, 8.346, 5.206], [0.695, 6.541, 11.58], [9.662, 2.16, 9.15], [13.556, 11.059, 5.686], [3.121, 7.148, 1.881], [4.165, 11.525, 13.309], [7.988, 7.48, 11.25], [5.143, 2.624, 13.457], [1.316, 2.332, 8.671], [0.664, 3.288, 2.813], [11.613, 3.447, 0.411], [7.586, 13.453, 10.407], [7.709, 10.058, 7.687], [9.758, 5.049, 9.404], [3.542, 6.546, 11.059], [10.485, 13.902, 5.818], [11.521, 13.976, 2.46], [13.157, 13.586, 8.503], [6.961, 10.271, 1.023], [5.778, 3.706, 2.466], [10.351, 9.434, 2.467], [7.908, 5.21, 1.157], [13.043, 7.075, 8.44], [12.198, 2.762, 12.036], [3.569, 10.899, 3.447]], "Se": [[10.493, 2.105, 5.84], [1.358, 8.553, 3.347], [7.869, 5.191, 5.599], [2.098, 11.229, 11.66], [9.88, 1.68, 11.665], [7.23, 1.773, 3.583], [1.146, 2.074, 5.293], [3.137, 10.092, 0.869], [13.623, 11.009, 8.295], [3.241, 13.743, 14.26], [1.714, 14.044, 8.673], [7.042, 2.129, 9.348], [11.685, 5.165, 11.115], [11.348, 9.764, 13.814], [14.021, 0.71, 2.386], [10.437, 13.446, 8.399], [3.476, 1.608, 2.531], [4.844, 10.811, 6.582], [6.367, 8.785, 12.747], [1.622, 2.809, 11.205], [5.407, 12.783, 3.325], [1.678, 12.612, 3.785], [11.038, 5.327, 7.106], [10.969, 10.891, 5.361], [11.063, 6.001, 0.342], [7.182, 13.753, 6.645], [3.376, 7.327, 6.702], [8.56, 8.239, 0.959], [0.528, 8.146, 13.646], [0.385, 5.191, 7.889], [8.913, 2.846, 0.438], [0.522, 8.439, 9.817], [5.404, 7.464, 3.055], [8.788, 13.408, 1.759], [0.052, 4.557, 0.18], [2.706, 5.045, 3.473], [13.15, 4.866, 3.693], [12.673, 11.604, 2.249], [13.436, 8.177, 6.108], [5.148, 12.702, 10.004], [13.305, 13.429, 11.281], [13.101, 13.783, 5.58], [7.036, 13.791, 12.943], [8.323, 10.961, 10.88], [3.289, 4.211, 14.1], [4.602, 2.614, 6.328], [13.06, 2.182, 8.83], [10.079, 8.876, 8.305], [7.711, 8.945, 5.285], [11.436, 0.048, 14.316]]}}, "structure_relaxed_by_dft": {"cubic_cell_side_angstrom": 14.591, "positions_angstrom": {"Sb": [[14.203, 14.325, 0.072], [14.057, 10.319, 13.0], [1.334, 6.703, 5.284], [9.89, 2.585, 3.064], [4.21, 2.064, 10.745], [13.277, 3.634, 6.74], [5.535, 5.549, 4.85], [4.514, 9.218, 10.393], [2.671, 9.397, 8.15], [11.017, 10.674, 9.958], [13.67, 6.456, 1.354], [7.195, 2.273, 6.433], [6.64, 8.008, 8.908], [14.525, 11.488, 1.115], [8.647, 12.179, 14.425], [8.258, 11.265, 3.803], [1.166, 13.958, 11.52], [5.556, 4.471, 9.775], [7.062, 4.676, 12.294], [5.017, 13.62, 7.547], [3.079, 0.517, 4.756], [9.809, 5.486, 3.618], [5.04, 6.402, 13.604], [11.181, 8.409, 11.761], [5.228, 0.253, 1.204], [10.558, 8.436, 5.982], [0.865, 6.622, 11.587], [9.788, 2.129, 9.252], [13.534, 11.178, 5.688], [3.235, 7.336, 2.02], [4.099, 11.831, 13.512], [8.148, 7.571, 11.43], [5.274, 2.572, 13.413], [1.407, 2.251, 8.835], [0.751, 3.214, 2.584], [11.77, 3.518, 0.347], [7.902, 13.513, 10.658], [7.367, 10.507, 7.638], [9.88, 5.006, 9.58], [3.717, 6.538, 11.08], [10.627, 14.157, 5.861], [11.187, 14.238, 2.348], [13.317, 13.687, 8.565], [6.828, 10.458, 1.382], [5.968, 3.996, 2.454], [10.353, 9.55, 2.779], [8.089, 5.534, 1.283], [13.201, 7.055, 8.538], [12.207, 2.688, 12.176], [3.441, 11.221, 3.421]], "Se": [[10.719, 2.153, 5.776], [1.408, 8.655, 3.471], [8.132, 5.478, 5.585], [2.224, 11.533, 11.706], [9.862, 1.672, 11.791], [7.35, 2.023, 3.552], [1.139, 2.228, 5.176], [2.787, 10.53, 0.867], [13.937, 11.152, 8.255], [3.192, 14.114, 14.308], [1.745, 14.197, 8.965], [7.166, 2.092, 9.311], [11.718, 5.143, 11.35], [11.683, 9.741, 13.919], [14.077, 0.808, 2.392], [10.62, 13.607, 8.443], [3.567, 1.766, 2.54], [4.998, 11.164, 6.603], [6.54, 8.694, 13.048], [1.783, 2.851, 11.347], [5.385, 12.949, 3.07], [1.584, 12.94, 3.896], [11.27, 5.306, 7.313], [10.937, 10.991, 5.87], [11.294, 6.089, 0.343], [7.269, 14.178, 6.416], [3.446, 7.306, 6.852], [8.836, 8.808, 0.842], [0.895, 8.157, 13.689], [0.452, 5.25, 8.037], [8.988, 3.177, 0.445], [0.619, 8.573, 9.83], [5.545, 7.748, 3.109], [8.654, 13.723, 1.962], [14.543, 4.462, 14.566], [2.842, 5.206, 3.55], [13.474, 4.837, 3.537], [12.038, 11.635, 2.298], [13.435, 8.162, 6.174], [5.53, 12.686, 9.952], [13.249, 13.271, 11.278], [13.213, 13.871, 5.585], [7.051, 13.827, 13.133], [8.738, 11.099, 11.19], [3.407, 4.101, 14.166], [4.722, 2.845, 6.257], [13.304, 2.186, 8.918], [10.099, 8.57, 8.568], [7.796, 9.091, 5.453], [11.592, 14.455, 14.386]]}}, "run_times": ["melt and quench on a learned NEP in LAMMPS, and an anneal on PET-MAD-S 1.6, 6 runs (100 atoms): 675 to 1,226 s each on 4 vCPUs (AMD EPYC, Intel Xeon).", "r²SCAN+rVV10 relaxation in VASP, 5 runs (100 atoms): 433 to 1,209 s each on 16 vCPUs (AMD EPYC, Intel Xeon).", "r²SCAN response to a field in VASP, 2 runs (100 atoms): 1,464 to 2,997 s each on 16 vCPUs (AMD EPYC, Intel Xeon).", "r²SCAN+rVV10 force constants in VASP, 2 runs (100 atoms): 423 to 739 s each on 16 vCPUs (AMD EPYC, Intel Xeon).", "r²SCAN+rVV10 elastic constants in VASP, 5 runs (100 atoms): 713 to 1,429 s each on 16 vCPUs (AMD EPYC, Intel Xeon).", "HSE06 levels in VASP, 3 runs (100 atoms): 148 to 236 s each on 16 vCPUs (AMD EPYC, Intel Xeon).", "r²SCAN optical spectrum in VASP, 3 runs (100 atoms): 549 to 749 s each on 16 vCPUs (AMD EPYC, Intel Xeon).", "r²SCAN response to a field in VASP, with no result: 5,948 s on 16 vCPUs (AMD EPYC)."]}